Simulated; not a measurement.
{"formula": "C8H7BrClNO", "space_group": "P2_1/c", "property": "Bader charges", "method": {"name": "r²SCAN+rVV10, with Bader's analysis of the density", "program": "our DFT code", "known_error": "In our tests on over 100 crystals, our DFT code's and VASP's mean charges of an element differed by 0.01 e in the median, and by about 0.3 e at most, in perchlorates, where our DFT code's match a calculation with all the electrons."}, "notes": ["Sites are numbered by element in the order of the structure's list, and are given only where an element's atoms differ by 0.05 e or more.", "A Bader charge is not an oxidation state: in a salt it's usually smaller, and in an alloy it also counts how the atoms share the space.", "Our own script averages the atoms' charges, and gives any maximum of the density on a bond between two like atoms of a non-metal or metalloid to those atoms.", "The remaining notes are on the crystal's structure and ground state.", "In a crystal of molecules, the gap in r²SCAN+rVV10 was typically 35 to 45% narrower than by G₀W₀ in our tests."], "structure": {"cell": {"a": 9.391, "b": 4.656, "c": 20.253, "beta": 105.16}, "sites": [["C", "4e", 0.0187, 0.2131, 0.3764], ["C", "4e", 0.0716, 0.1643, 0.8248], ["C", "4e", 0.0785, 0.2074, 0.9439], ["C", "4e", 0.1835, 0.5392, 0.3408], ["C", "4e", 0.1929, 0.0069, 0.9611], ["C", "4e", 0.2437, 0.6154, 0.4085], ["C", "4e", 0.2862, 0.1025, 0.0835], ["C", "4e", 0.3691, 0.5408, 0.6493], ["H", "4e", 0.0254, 0.2241, 0.7718], ["H", "4e", 0.0698, 0.5565, 0.1357], ["H", "4e", 0.037, 0.2024, 0.4844], ["H", "4e", 0.2246, 0.6409, 0.3012], ["H", "4e", 0.2773, 0.7903, 0.5383], ["H", "4e", 0.3507, 0.7713, 0.6497], ["H", "4e", 0.4864, 0.0045, 0.1577], ["O", "4e", 0.258, 0.1396, 0.5799], ["N", "4e", 0.2554, 0.5772, 0.5292], ["Br", "4e", 0.3145, 0.1203, 0.2279], ["Cl", "4e", 0.386, 0.6363, 0.9283]], "relaxed_in": "r²SCAN+rVV10", "starting_structure": "a measured one from the Crystallography Open Database"}, "values": {"mean_charges_e": {"C": 0.24, "H": 0.15, "O": -1.26, "N": -1.34, "Br": -0.13, "Cl": -0.24}, "charges_of_unlike_sites_e": {"C1": -0.02, "C2": -0.03, "C3": -0.01, "C4": 0.0, "C5": 0.43, "C6": 0.06, "C7": 1.56, "C8": -0.07, "H1": 0.06, "H2": 0.09, "H3": 0.08, "H4": 0.08, "H5": 0.51, "H6": 0.14, "H7": 0.11}, "mean_basin_volumes_Å3": {"C": 9.8, "H": 5.6, "O": 16.4, "N": 13.4, "Br": 36.4, "Cl": 29.6}}, "ground_state": {"method": "r²SCAN+rVV10", "program": "our DFT code", "energy_above_hull_meV_per_atom": 274, "magnetic_order": "none"}, "notes_on_the_results": {"notes": ["The remaining notes are on the crystal's structure and ground state.", "Its volume ends 7% smaller than in the measured structure from which it began. The calculation leaves out thermal and zero-point expansion."]}, "run_times": {"this_property": ["Our DFT code, r²SCAN+rVV10 single point with Bader charges (76 atoms, 48 k-points): 71 s on 16 vCPUs (Intel Xeon)."]}}